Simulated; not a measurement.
{"formula": "ZrIr0.25Pd0.75Ge", "space_group": "Pnma", "property": "random alloy", "of": {"alloy": "ZrIr1-xPdxGe", "x": 0.75}, "method": {"name": "r²SCAN on a special quasirandom cell of 60 atoms, at 0 K and without the entropy of mixing", "program": "The DFT code, and icet 4.0 for the arrangement", "known_error": "We have no test on such alloys, and in our tests on eight alloys of two metals, the mixing energy missed the measured or fitted one by 17 meV per atom on average, and by 48 in Cu–Au."}, "notes": ["Neither end member was found to have moments, and the cell was calculated without spin."], "structure": {"cell": {"a": 6.683, "b": 3.962, "c": 7.719}, "sites": [["Zr", "4c", 0.028, 0.25, 0.1847], [{"Ir": 0.25, "Pd": 0.75}, "4c", 0.1448, 0.25, 0.5635], ["Ge", "4c", 0.2577, 0.25, 0.8791]], "relaxed_in": "r²SCAN", "starting_structure": "one between the relaxed ZrIrGe and ZrPdGe, both begun in the structure of ZrIrGe, which is a calculated one from the Materials Project"}, "values": {"mixing_energy_meV_per_atom": 9.4, "interaction_parameter_eV_per_shared_site": 0.151, "formation_energy_eV_per_atom": -0.945, "density_g_per_cm3": 9.48, "volume_Å3_per_atom": 17.03, "volume_above_vegards_law_percent": -0.1}, "ground_state": {"method": "r²SCAN", "program": "dft", "energy_above_hull_meV_per_atom": 9}, "notes_on_the_results": {"notes": ["The mixing energy takes the end members on the cell's own k-points, and would be 9.4 meV per atom with them on their usual meshes. In our tests on small cells of metals, the k-points left errors of up to 4 meV per atom in the mixing energy.", "The structure is the supercell's average, in ZrIrGe's symmetry, and the atoms lie up to 0.07 Å from its sites. A learned potential took the relaxation's first steps, and DFT finished it.", "The formation energy is relative to ω-Zr (lower in r²SCAN than its usual form), fcc Pd (ferromagnetic in r²SCAN, unlike the real metal; the moments lower that metal by about 10 meV per Pd atom), fcc Ir and diamond Ge."]}, "run_times": {"this_property": ["r²SCAN single point, 9 runs (12 atoms): from 11 s (168 k-points, light settings) to 40 s (168 k-points, spin-polarised, light settings) on 4 vCPUs (AMD EPYC), summing to 3.1 min.", "r²SCAN single point, 4 runs: from 10 s (12 atoms, 450 k-points) to 27 s (24 atoms, 96 k-points, spin-polarised, light settings) on 16 vCPUs (AMD EPYC), summing to 75 s.", "r²SCAN relaxation (12 atoms, 200 k-points, 7 steps): 14 s on 16 vCPUs (AMD EPYC).", "r²SCAN single point with band energies (12 atoms, 224 k-points, bands at 210 k-points): 13 s on 16 vCPUs (AMD EPYC).", "r²SCAN single point with density of states (12 atoms, 108 k-points, 864-point k-mesh for the density of states): 12 s on 16 vCPUs (AMD EPYC).", "r²SCAN+SOC single point with density of states (12 atoms, 108 k-points, 864-point k-mesh for the density of states): 39 s on 16 vCPUs (AMD EPYC).", "The learned potential PET-MAD, first guess at the structure, which DFT may not use (12 atoms): 12 s on 4 vCPUs (AMD EPYC).", "r²SCAN single point, 4 runs (12 atoms): from 15 s (168 k-points, light settings) to 27 s (168 k-points, spin-polarised, light settings) on 4 vCPUs (AMD EPYC), summing to 85 s.", "r²SCAN single point, 4 runs: from 13 s (12 atoms, 450 k-points) to 4.2 min (60 atoms, 120 k-points) on 16 vCPUs (AMD EPYC), summing to 5.6 min.", "r²SCAN relaxation, 2 runs (5 steps): 14 s (12 atoms, 200 k-points) and 5.3 min (60 atoms, 48 k-points) on 16 vCPUs (AMD EPYC).", "r²SCAN single point with band energies, 2 runs (12 atoms, 224 k-points): 14 s (bands at 210 k-points) and 25 s (bands at 633 k-points) on 16 vCPUs (AMD EPYC).", "r²SCAN single point with band energies, 2 runs (12 atoms, 224 k-points): 23 s (bands at 32 k-points) and 25 s (bands at 27 k-points) on 4 vCPUs (AMD EPYC).", "The learned potential PET-MAD, relaxations of the shaken end members, with the choice of their supercell (60 atoms): 30 s on 4 vCPUs (AMD EPYC).", "icet and the learned potential PET-MAD, search for a special quasirandom structure, and its relaxation to start DFT from (60 atoms): 35 s on 4 vCPUs (AMD EPYC).", "Together these used 4.3 vCPU-hours.", "Of these, the runs added for a random alloy's supercell (methods run: r²SCAN, a learned potential) used 4.0 vCPU-hours.", "A calculation may also rest on runs that weren't added for it.", "Its runs, timed or not, include those on its pure end members."]}}